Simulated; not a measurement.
{"formula": "KTlMnF6", "space_group": "P-31c", "property": "relaxed structure and formation energy", "method": {"name": "r²SCAN+U (U = 1.7 eV on Mn)", "program": "our DFT code", "known_error": "On oxides and halides with a U in our tests, it missed measured formation enthalpies by 0.03 eV per atom and volumes by 1% on average. Its competing phases and elements may have used any of our builds. Put on one zero, their energies agreed within 0.13 meV per atom in nine of ten, but about one magnetic run in fifty ended in another state."}, "notes": ["A learned potential took the relaxation's first steps, and DFT finished it. No distortion of lower symmetry was looked for, except any that an order of spins or orbitals brings, so the crystal may be unstable against one.", "The values with spin–orbit coupling rest on a further run, with no atom moved and the spins started along c. All the others leave it out. In our tests on six compounds, our DFT code and VASP differed by 0.01 eV per atom on average in the coupling's effect on the formation energy.", "The hull is built from a list of measured and predicted phases of these elements, in the same method. Most of those were relaxed by a learned potential and then loosely by DFT, which in a few left the potential's cell as it was.", "The energies of the metals with a U, and of O₂, F₂ and Cl₂, each have a shift that is fitted to measured formation enthalpies.", "In our tests on fluorides of Cr and Co, the method favoured the metal's higher valence by about 0.2 eV per metal atom, which bears on the energy above the hull.", "The formation energy is relative to bcc K, hcp Tl, Mn's fitted energy and F₂'s fitted energy.", "Our list of phases has no other structure of this formula, so none was compared.", "In our tests on five chlorides and bromides, the gap in r²SCAN with a U was up to 1.5 eV too narrow. We have tested no fluoride, whose gap may be several eV too narrow.", "r²SCAN+U can choose the wrong magnetic order, or give one to a crystal that really has none."], "caution": "Some of these results are doubtful; see the notes after them.", "structure": {"cell": {"a": 5.791, "c": 10.893}, "sites": [["K", "2b", 0, 0, 0], ["Tl", "2c", "1/3", "2/3", 0.25], ["Mn", "2d", "2/3", "1/3", 0.25], ["F", "12i", 0.0069, 0.3748, 0.6459]], "relaxed_in": "r²SCAN+U (U = 1.7 eV on Mn)", "before_relaxation": {"source": "a guess, made by putting other elements into a known structure and scaling its cell", "space_group": "P-31c", "cell": {"a": 5.732, "c": 11.18}, "sites": [["K", "2b", 0, 0, 0], ["Tl", "2c", "1/3", "2/3", 0.25], ["Mn", "2d", "2/3", "1/3", 0.25], ["F", "12i", 0.0227, 0.3835, 0.648]]}}, "values": {"formation_energy_eV_per_atom": -2.566, "energy_above_hull_meV_per_atom": 103, "band_gap_eV": 1.59, "gap_is_direct": false, "least_direct_gap_eV": 1.6, "density_g_per_cm3": 4.33, "volume_Å3_per_atom": 17.57, "magnetic_order": "ferromagnetic", "kind_of_order_is_decided_in_this_method": false, "net_moment_μB_per_formula_unit": 5.0, "formation_energy_with_spin_orbit_eV_per_atom": -2.551, "band_gap_with_spin_orbit_eV": 1.6, "dimensions_of_bonding": 3, "is_polar": false, "nearest_neighbours_Å": {"Mn–F": 2.13, "Tl–F": 2.18, "K–F": 2.67}, "neighbours": {"K": "6 F at 2.67 Å [KF₆ octahedron]", "Tl": "6 F at 2.18 Å [TlF₆ octahedron, angles 77 to 95°]", "Mn": "6 F at 2.13 Å [MnF₆ octahedron, angles 79 to 94°]", "F": "1 Mn at 2.13 Å, 1 Tl at 2.18 Å (Mn–F–Tl 102°) and 1 K at 2.67 Å"}, "shortest_distances_of_other_pairs_Å": {"Tl–Mn": 3.34}, "lowest_mixture_of_other_formulas": [{"formula": "K2MnF6", "space_group": "P6_3mc", "share_of_atoms": 0.5, "formation_energy_eV_per_atom": -2.936, "structure_is_from": "the Materials Project"}, {"formula": "Tl2MnF6", "space_group": "P-3m1", "share_of_atoms": 0.5, "formation_energy_eV_per_atom": -2.403, "structure_is_from": "our own calculations"}], "energy_above_that_mixture_meV_per_atom": 103}, "notes_on_the_results": {"notes": ["The lowest orders that were compared lie within 1 meV per magnetic atom of each other, so in this method the crystal would order only below about 10 K, if at all, unless other pairs of spins couple more strongly.", "Through its 6 F, Tl shares edges with 3 Mn. Through its 6 F, Mn shares edges with 3 Tl. That count leaves out K.", "The magnetic order is undecided, since the lowest states are too close to rank with confidence.", "Occupations of the d shells' natural orbitals, out of 1 for each spin, with U = 1.7 eV on Mn: Mn, majority 1.00 × 3, 0.99 × 2 and minority 0.07 × 2, 0.02 × 3.", "The band gap is indirect, from a point near k = (0.65, −0.3, 0.28) to Γ. Both edges of the gap belong to the majority spin. The least direct gap within one spin lies at Γ. Here k is in the reciprocal axes of the conventional cell."]}, "run_times": {"relaxation_and_ground_state": ["The learned potential PET-OMat, first guess at the structure, which DFT may not use (18 atoms): 8 s on 4 vCPUs (AMD EPYC).", "Our DFT code, r²SCAN+U single point, 4 runs (18 atoms, spin-polarised): from 9 s to 29 s (both of those: 48 k-points, light settings) on 4 vCPUs (Intel Xeon), summing to 74 s.", "Our DFT code, r²SCAN+U single point, 6 runs (spin-polarised): from 12 s (36 atoms, 24 k-points, light settings) to 27 s (18 atoms, 150 k-points) on 16 vCPUs (Intel Xeon), summing to 1.9 min.", "Our DFT code, r²SCAN+U relaxation (18 atoms, 32 k-points, spin-polarised, 7 steps): 13 s on 16 vCPUs (Intel Xeon).", "Our DFT code, r²SCAN+U single point with band energies, 2 runs (18 atoms, 150 k-points, spin-polarised): 18 s (bands at 15 k-points) and 19 s (bands at 39 k-points) on 16 vCPUs (Intel Xeon).", "Our DFT code, r²SCAN+U single point with band energies (18 atoms, 32 k-points, bands at 9 k-points, spin-polarised): 22 s on 4 vCPUs (Intel Xeon).", "Our DFT code, r²SCAN+U+SOC single point with band energies (18 atoms, 32 k-points, bands at 9 k-points): 21 s on 16 vCPUs (Intel Xeon).", "Together these used 57 vCPU-minutes."]}}